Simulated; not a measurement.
{"formula": "K2CrCl4", "space_group": "P4/mmm", "property": "magnetic ground state among collinear orders", "method": {"name": "r²SCAN+U+rVV10 (U = 1 eV on Cr)", "program": "dft", "known_error": "On oxides and halides with a U in our tests, it told rightly whether a magnet has a net moment or is an antiferromagnet in 158 of 184, missed measured ordered moments by 0.3 μB on average, and gave an order to 10 of 11 that really have none. Its competing phases and elements may have used any of our builds. Put on one zero, their energies agreed within 0.13 meV per atom in nine of ten, but about one magnetic run in fifty ended in another state."}, "notes": ["The moments are spins alone, and a site's is that within a sphere whose radius is about 0.4 of its atom's shortest bond.", "In our tests on five chlorides and bromides, the gap in r²SCAN with a U was up to 1.5 eV too narrow."], "caution": "Some of these results are doubtful; see the notes after them.", "structure": {"cell": {"a": 7.145, "c": 3.955}, "sites": [["K", "2e", 0, 0.5, 0.5], ["Cr", "1a", 0, 0, 0], ["Cl", "4j", 0.2327, 0.2327, 0]], "relaxed_in": "r²SCAN+U+rVV10 (U = 1 eV on Cr)", "starting_structure": "a calculated one, made by putting other elements into a structure from the Materials Project or the Crystallography Open Database and relaxing it with the learned potential PET-OMat"}, "values": {"magnetic_order": "antiferromagnetic", "kind_of_order_is_decided_in_this_method": true, "net_moment_μB_per_formula_unit": 0.0, "site_moments_μB": {"Cr": [3.35, -3.35]}, "list_of_orders": [{"order": "the ground state's order (spins opposed in all of the Cr–Cr pairs at 3.96 Å and all at 7.15 Å)", "energy_meV_per_magnetic_atom": -29}, {"order": "spins opposed in all of the Cr–Cr pairs at 3.96 Å and half at 7.15 Å", "energy_meV_per_magnetic_atom": -28}, {"order": "spins opposed in all of the Cr–Cr pairs at 3.96 Å and none at 7.15 Å", "energy_meV_per_magnetic_atom": -28}, {"order": "spins opposed in none of the Cr–Cr pairs at 3.96 Å and all at 7.15 Å", "energy_meV_per_magnetic_atom": -0.7}, {"order": "parallel spins", "energy_meV_per_magnetic_atom": 0}]}, "ground_state": {"method": "r²SCAN+U+rVV10", "program": "dft", "energy_above_hull_meV_per_atom": 30}, "notes_on_the_results": {"notes": ["By their coarse meshes of k-points, the list's energies can be several meV off.", "Another structure of this formula, one built by analogy with a form of Rb₂CrCl₄, in space group Cmce, lies 19 meV per atom below the crystal.", "Spins are opposed in all of the Cr–Cr pairs at 3.96 Å. The spins form alternating (111) layers, 3.1 Å apart.", "This is the lowest state found from six collinear starts. The list's distances and energies, per Cr, are from rougher runs with fewer k-points, on the structure relaxed from parallel spins. With the full k-points, and relaxed only where that promised a gain, this state lies 29 meV per Cr below parallel spins. Relaxing this order promised next to no gain, so its structure is the one to which the parallel start relaxed. The list leaves out further states, from −0.4 up.", "The electrons with a U may settle in several states, and this is the lowest that a search found in this cell."]}}